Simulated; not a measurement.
{"formula": "La2MnNi3Sb4", "space_group": "P-4m2", "property": "magnetic ground state among collinear orders", "method": {"name": "r²SCAN", "program": "dft", "known_error": "On metals of V to Ni other than oxides and halides in our tests, it told rightly whether a magnet has a net moment or is an antiferromagnet in 82 of 96, made strong magnets' net moments 14% too large on average, and gave moments to 13 of 22 that have no magnetic order. Its competing phases and elements may have used any of our builds. Put on one zero, their energies agreed within 0.13 meV per atom in nine of ten, but about one magnetic run in fifty ended in another state."}, "notes": ["The moments are spins alone, and a site's is that within a sphere whose radius is about 0.4 of its atom's shortest bond.", "The values with spin–orbit coupling rest on a further run, with no atom moved and the spins started along c. All the others leave it out.", "Plain r²SCAN's moments in the antiferromagnetic metals that we tested were about right where the measured ones are large, but 1 to 2 μB too high where those are about 2 μB or less. Plain r²SCAN also gives moments, small or large, to many metals that have no magnetic order."], "caution": "Some of these results are doubtful; see the notes after them.", "structure": {"cell": {"a": 4.517, "c": 10.313}, "sites": [["La", "2g", 0, 0.5, 0.2523], ["Mn", "1a", 0, 0, 0], ["Ni", "1b", 0.5, 0.5, 0], ["Ni", "2g", 0, 0.5, 0.6152], ["Sb", "1c", 0.5, 0.5, 0.5], ["Sb", "1d", 0, 0, 0.5], ["Sb", "2g", 0, 0.5, 0.862]], "relaxed_in": "r²SCAN", "starting_structure": "a calculated one from the Alexandria database"}, "values": {"magnetic_order": "antiferromagnetic", "kind_of_order_is_decided_in_this_method": true, "net_moment_μB_per_formula_unit": 0.0, "site_moments_μB": {"Mn": [3.83, -3.83]}, "with_spin_orbit": {"sizes_of_spin_moments_μB": {"Mn": 3.82}}, "without_it_on_the_same_k_points": {"sizes_of_spin_moments_μB": {"Mn": 3.82}}, "list_of_orders": [{"order": "spins opposed in all of the Mn–Mn pairs at 4.53 Å and half at 10.27 Å", "energy_meV_per_magnetic_atom": -13.2}, {"order": "the ground state's order (spins opposed in all of the Mn–Mn pairs at 4.53 Å and all at 10.27 Å)", "energy_meV_per_magnetic_atom": -10.0}, {"order": "spins opposed in all of the Mn–Mn pairs at 4.53 Å and none at 10.27 Å", "energy_meV_per_magnetic_atom": -7.3}, {"order": "spins opposed in none of the Mn–Mn pairs at 4.53 Å and all at 10.27 Å", "energy_meV_per_magnetic_atom": -4.4}, {"order": "parallel spins", "energy_meV_per_magnetic_atom": 0}]}, "ground_state": {"method": "r²SCAN", "program": "dft", "energy_above_hull_meV_per_atom": 80}, "notes_on_the_results": {"notes": ["By their coarse meshes of k-points, the list's energies can be several meV off.", "Spins are opposed in all of the Mn–Mn pairs at 4.52 Å and in none at 6.39 Å. The spins form alternating (111) layers, 3.1 Å apart.", "This is the lowest state found from seven collinear starts. The list's distances and energies, per Mn, are from rougher runs with fewer k-points, on the structure relaxed from parallel spins. With the two compared states relaxed and with the full k-points, this state lies 15.5 meV per Mn below parallel spins. The order that is lowest in the list ends 1.5 meV per Mn above this one. The list leaves out further states, from +9.8 up."]}}